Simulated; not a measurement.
{"formula": "BePH3", "space_group": "C2", "property": "band gap", "method": {"name": "HSE06, without phonons or spin–orbit coupling, but for the values that name the coupling", "program": "dft", "known_error": "In our tests on crystals other than halides to which it gave 4 to 6 eV, HSE06 missed 14 measured band gaps by 0.4 eV on average, nearly always too narrow, and 28 edges of absorption by as much, either way."}, "notes": ["HSE06's band edges were sought on its k-mesh, at points where the ground state's bands lie at or near their edges, and where its own levels pointed to a narrower gap. So a place that symmetry doesn't fix is usually taken from those bands, and is only rough.", "Coordinates of k are in the reciprocal axes of the conventional cell."], "structure": {"cell": {"a": 8.772, "b": 6.863, "c": 4.462, "beta": 106.15}, "sites": [["Be", "4c", 0.1135, 0, 0.4931], ["P", "4c", 0.2393, 0.2733, 0.6142], ["H", "4c", 0.0384, 0.9885, 0.748], ["H", "4c", 0.1368, 0.3812, 0.7477], ["H", "4c", 0.1602, 0.7106, 0.0949]], "relaxed_in": "r²SCAN+rVV10", "starting_structure": "a calculated one from the Alexandria database"}, "values": {"band_gap_eV": 4.12, "gap_type": "indirect", "valence_top_at": "near k = (0.97, 0, −0.2)", "conduction_bottom_at": "zone-boundary point k = (0.5, 0.5, −0.5)", "least_direct_gap_eV": 4.75, "least_direct_gap_at": "zone-boundary point k = (1, 0, 0)", "band_gap_with_spin_orbit_eV": 4.12}, "ground_state": {"method": "r²SCAN+rVV10", "program": "dft", "energy_above_hull_meV_per_atom": 51, "band_gap_eV": 3.35, "magnetic_order": "none"}, "notes_on_the_results": {"notes": ["Spin–orbit coupling doesn't change the gap in r²SCAN on this structure, and so is taken not to change HSE06's.", "The remaining notes are on the crystal's structure and ground state.", "The crystal's relaxation began in space group P1 with 10 atoms in the primitive cell, and ended within 0.03 Å of the higher symmetry of space group C2."]}, "run_times": {"this_property": ["HSE06 single point with band energies (10 atoms, 45 k-points, bands at 6 k-points): 19 s on 16 vCPUs (Intel Xeon).", "r²SCAN single point (10 atoms, 80 k-points): 9 s on 4 vCPUs (Intel Xeon).", "r²SCAN single point (10 atoms, 324 k-points): 16 s on 16 vCPUs (Intel Xeon).", "r²SCAN single point with band energies (10 atoms, 80 k-points, bands at 246 k-points): 9 s on 16 vCPUs (Intel Xeon).", "r²SCAN single point with band energies, 2 runs (10 atoms, 80 k-points): 8 s (bands at 15 k-points) and 12 s (bands at 73 k-points) on 4 vCPUs (Intel Xeon).", "r²SCAN+SOC single point with band energies (10 atoms, 80 k-points, with a search for the band edges over many further k-points): 10 s on 16 vCPUs (Intel Xeon).", "Together these used 16 vCPU-minutes.", "Of these, the runs added for a study of the band edges with spin–orbit coupling (methods run: r²SCAN, r²SCAN+SOC) used 11 vCPU-minutes.", "A calculation may also rest on runs that weren't added for it."]}}